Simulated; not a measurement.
{"film": "amorphous In–Ga–Zn oxide (In:Ga:Zn = 4:2:3)", "defect": "an oxygen vacancy", "method": "Plane-wave PAW DFT in VASP 6.6.1, with the potentials In_d, Ga_d_GW, Zn, O and H, at 450 eV, in a periodic amorphous cell of about 72 metal atoms, made self-consistent at the one k-point (¼, ¼, ¼). Each run begins with a rough one in PBEsol, which in a charged cell gives a BRMIX warning, as it starts from neutral atoms. Every run is a single point at a structure that r²SCAN relaxed in our DFT code, in a cell that a learned potential had quenched. A defect's structure is a minimum from a search about one site. It needn't be the lowest there, nor its charge the stable one. The cell has one defect for about 100 O, and a uniform background cancels any charge. Its O are matched to the perfect film's by the least movement, which also names any vacant site, and a distance from the defect is from the nearest of that site and its H. r²SCAN and LAK are meta-GGAs, and HSE06 is a screened hybrid. A shift is a core electron's binding energy, as XPS sees it, less its element's mean in the perfect cell. An initial-state shift has no hole, and is that of the depth of r²SCAN's 1s level, for the metals too. A shift with the hole comes from the cost in total energy of taking an electron from one atom's O 1s, In 3d, Ga 2p or Zn 2p shell and out of the cell, while the valence electrons relax, without spin, and the atoms and the other core electrons are held. That cost less the 1s level's depth is set against its mean over eight O, or two atoms of that metal, drawn at random from the perfect cell, and the difference is added to the initial-state shift. A defect's cell is aligned with the perfect one on the levels of the half of the atoms that lie furthest from the defect. The atoms described are any hydroxyl's O, the nearest metal to any H on metal and, where electrons are trapped, the nearby metal or pair of metals whose spheres gain most s electrons in r²SCAN. Beside an H, those must also match the metals that hold the electrons in our DFT code. If that leaves no O or no metal, the most changed one is added, which is that within 4 Å whose 1s level the defect moves most, up or down. In, Ga and Zn count as bonded to O within 2.65, 2.35 and 2.5 Å, and to H within 2.45, 2.2 and 2.25, and H to O within 1.3.", "film's_making": "The film is modelled by 6 cubic, periodic and stoichiometric cells of 168 atoms, with no surface and no hydrogen of their own. A learned potential cooled each from a melt, at 10 K/ps from 1,900 to 700 K, at no pressure. 2 more of this film's cells were dropped for beginning to crystallise. r²SCAN relaxed the cells to zero pressure, though a cube keeps a shear stress of about 1 GPa, and aged them: it put a vacancy (neutral, and +2) or a proton at each O, or a hydride beside each metal atom, relaxed, undid that and relaxed again, and kept any form that was over 0.04 eV lower with no O–O or metal–metal bond. A wider search can still find lower ones. A sputtered or ALD film isn't made so, and its structure may differ.", "known_errors": "An initial-state shift can have the wrong sign beside a defect: in our first 450 or so defects, r²SCAN's hole added 0.4 to 1.0 eV at a hydroxyl, and took 0.3 to 1.0 eV from a metal with trapped electrons, 0.2 ± 0.1 from a hydride's metal and 0.1 ± 0.2 from an O beside a vacancy. Beside a charged defect that was alone, with no free carriers, the shifts would be roughly 0.2 eV higher for each positive charge and lower for each negative one, which can be 100% of them, and that isn't added. The few drawn atoms leave the zero of the shifts with a hole unsure by about 0.04 eV, or 8% of a shift of 0.5 eV. In five defects' cells, a cutoff of 600 eV or four k-points moved r²SCAN's shifts by at most 0.01 eV, or 2% of their mean size. Between gases, such shifts were within about 5% of those of PySCF with all electrons, though each metal had only two or three gases. No larger cell was tried, and no second code has repeated a film.", "lab_check": "Against hydroxyls' measured O 1s shifts in eight crystalline hydroxides and oxyhydroxides, r²SCAN's were 14% (0.16 eV) off on average, mostly too small, which passes our bar of 25%. LAK's and HSE06's were 12% off. In amorphous InGaZnO₄, ZnGa₂O₄ and ZnAl₂O₄, seven separations of O 1s from a metal's line, less the same in that metal's own oxide, were 92% (0.23 eV) off in r²SCAN, which misses that bar, though the sources themselves scatter by 0.1 to 0.3 eV. The shifts of metal–metal bonds in GaSe and InSe had the right sign and were 33% too small, but are too few for a test. No shift at a vacancy or a hydride was checked.", "series": "XPS shifts: oxygen vacancies in amorphous In–Ga–Zn oxide (In:Ga:Zn = 4:2:3)", "cell": {"name": "cell 1, site 121", "atoms_with_no_defect": "In32 Ga16 Zn24 O96", "side_Å": 12.83, "film's_density_g/cm³": 6.04}, "charge": "+2", "metals_about_the_vacant_site_in_the_perfect_film": "InGaZn", "atoms_within_4_Å_of_the_defect_or_described_below,_by_their_numbers_in_this_cell,_xyz_in_Å": "the vacant site: 0.00 0.00 0.00; O 125: 0.83 -0.05 1.46; Zn 69: 1.79 0.82 -0.28; Ga 46: -0.79 0.49 2.28; In 17: 0.87 -2.15 0.99; O 78: -2.06 -0.47 -1.44; O 73: -1.26 -2.58 0.86; O 115: -2.43 -0.18 1.75; O 113: 2.83 -0.87 -0.76; Zn 71: -2.81 -1.42 0.16; O 130: 0.66 -3.01 -0.88; O 104: -0.28 2.93 -1.53; O 134: -0.85 2.31 2.23; O 100: 2.32 2.13 1.07; O 143: 2.46 1.32 -2.05; Ga 37: 2.43 0.84 2.50; In 3: -1.14 -1.11 -3.22; O 138: 1.12 -1.13 -3.31; In 9: -1.58 3.33 0.12; O 156: -3.21 1.84 -0.02; Ga 33: -3.22 0.94 -1.66; Ga 36: -1.20 -3.47 -0.76; Zn 54: 1.38 0.87 -3.63", "atoms": [{"line": "O 1s of atom 125", "is": "the most changed O within 4 Å", "neighbours_(and_how_many_O_each_metal_has)": "Ga at 1.89 Å (4 O), Ga at 2.11 Å (5 O), In at 2.16 Å (5 O), Zn at 2.17 Å (4 O)", "from_the_defect_Å": 1.68, "in_the_perfect_film": "Ga at 1.89 Å (4 O), Ga at 1.92 Å (5 O), In at 2.29 Å (5 O), In at 2.30 Å (6 O)", "moved_from_there_Å": 1.06, "initial-state_shift_in_r²SCAN_eV": 1.33, "of_which_the_change_from_the_perfect_film_eV": 0.96, "shift_with_the_hole_eV": {"r²SCAN": 1.32, "LAK": 1.36, "HSE06": 1.38}}, {"line": "Zn 2p of atom 69", "is": "the most changed metal within 4 Å", "neighbours": "O at 1.95, 1.96, 2.04 and 2.17 Å; nearest metal Zn at 2.84 Å", "from_the_defect_Å": 1.99, "in_the_perfect_film": "O at 1.89, 1.95, 2.06 and 2.19 Å; nearest metal Zn at 2.76 Å", "moved_from_there_Å": 0.89, "initial-state_shift_in_r²SCAN_eV": 0.91, "of_which_the_change_from_the_perfect_film_eV": 0.96, "shift_with_the_hole_eV": {"r²SCAN": 1.1, "LAK": 1.15, "HSE06": 1.15}}], "other_atoms_within_4_Å": {"columns": "the atom (and its neighbours), its distance from the defect in Å, its initial-state shift in r²SCAN, and the change in that from the perfect film, in eV", "rows": ["Ga 46 (4 O) 2.46 0.74 0.60", "In 17 (5 O, was 6 O) 2.52 0.10 0.26", "O 78 (InGaZn) 2.55 0.16 0.40", "O 73 (InGaZn2) 3.00 0.11 0.24", "O 115 (InGa2Zn) 3.00 0.58 0.15", "O 113 (InGa2Zn, was InGa2) 3.06 0.30 0.70", "Zn 71 (5 O) 3.15 0.01 0.23", "O 130 (In2Ga) 3.21 -0.30 0.32", "O 104 (InZn2, was InZn3) 3.32 -0.12 -0.42", "O 134 (InGaZn2) 3.32 0.63 0.17", "O 100 (InGaZn) 3.33 0.13 0.41", "O 143 (GaZn3) 3.46 0.51 0.39", "Ga 37 (5 O) 3.59 0.58 0.32", "In 3 (6 O) 3.59 0.26 0.26", "O 138 (In3Zn) 3.67 -0.03 0.46", "In 9 (6 O) 3.69 0.39 0.13", "O 156 (In2Ga2, was In2Ga) 3.70 0.37 0.07", "Ga 33 (4 O) 3.74 0.00 0.12", "Ga 36 (5 O) 3.75 0.20 0.20", "Zn 54 (4 O, was 5 O) 3.98 0.22 0.49"]}, "initial-state_shifts_in_r²SCAN_of_the_cell's_95_O": {"mean_change_from_the_perfect_film_of_the_12_within_4_Å_eV": 0.32, "greatest_eV": {"here": 1.33, "at_the_same_sites_in_the_perfect_film": 0.69}, "number_over_+0.8_eV": {"here": 2, "at_the_same_sites_in_the_perfect_film": 0}}, "rough_addition_to_the_shifts_beside_the_defect_if_it_were_alone,_with_no_background_or_free_carriers,_as_a_point_charge_in_the_film's_calculated_static_permittivity_eV": 0.4, "mean_seconds_for_one_hole_on_16_vCPUs,_with_the_last_two_starting_from_r²SCAN's_orbitals": {"the start in PBEsol": 210, "r²SCAN": 368, "LAK": 412, "HSE06": 2483}, "run_times": ["r²SCAN ground state, with core levels and field gradients, in VASP, 2 runs (167 to 168 atoms): 425 to 526 s each on 16 vCPUs (Intel Xeon).", "single points with a core hole in r²SCAN, then LAK, then HSE06, in VASP, 2 runs (167 atoms): 3,247 to 3,701 s each on 16 vCPUs (AMD EPYC).", "LAK ground state, with core levels and field gradients, in VASP (167 atoms): 1,046 s on 16 vCPUs (AMD EPYC).", "HSE06 ground state, with core levels and field gradients, in VASP (167 atoms): 4,135 s on 16 vCPUs (AMD EPYC)."]}